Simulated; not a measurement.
{"material": "Ga(010) on B-ended VB₂(0001) (aluminium diboride structure)", "family": "metal films on borides", "design": {"metal": "Ga(010)", "substrate": "VB2(0001):B"}, "interface": "Ga(010) on B-ended VB₂(0001) (aluminium diboride structure)", "metal_structure": "α-gallium", "model": "A clean film on a clean face, at 0 K. It is strained to a common cell with at least six of its atoms to a layer, and never to a smaller one or a multiple of that, even where the two lattices match, so it usually meets the face at many different sites. The work of adhesion is the work to part them, or twice the metal's surface energy if that is less. The contact angle follows from it by the Young–Dupré equation.", "method": "r²SCAN+rVV10 with PAW at 450 eV, in the DFT code. The learned potential PET-MAD searched for the face's reconstruction and the film's placing, and DFT relaxed the lowest that it found, with the ceramic's lower half held and the film's outer layers rigid. There is no dipole correction. Each material's crystal and surface energy, and an insulator's band edges, were calculated once beforehand, and aren't among this design's timed runs.", "check_against_measurements": {"summary": "The work of adhesion was compared with published wetting, mostly read at second hand (Samsonov 1973, Passerone 2006 and 2007, and others). Nearly all is of liquid drops, whose works were divided by 0.78, the median ratio of the liquids' measured tensions to the calculated surface energies. On 18 pairs, changes were 1.21 J/m² off, against 1.36 for predicting none. All 18 were calculated to wet fully, though 13 were measured at over 90°, perhaps on oxidised faces. Each value is then twice the metal's surface energy, whatever the substrate. With one disputed pair, Cu on TiB₂, the method is no better than predicting no change. The height is unchecked. Those pairs are all on TiB₂, ZrB₂ and HfB₂, so the other borides are unchecked, as are films of Sb, Bi and compounds.", "properties": {"work of adhesion": {"bar": "missed, with an error in a change of 1.21 J/m² where at most 0.45 was allowed, and 55% of signs right where 80% were needed", "least_change_taken_as_resolved": "1.3 J/m²"}}}, "known_limit": "The work to part is the strained film's, while the metal's surface energy is the unstrained one. The contact angle, the cap on the work of adhesion and any interface energy therefore mix the two, and may be biased where the strain changes the film's area by over 5%, as it does in this cell. The size of that bias wasn't calculated.", "caution": "Some of these results are doubtful; see the notes after them.", "work_of_adhesion_J_per_m2": 2.43, "work_to_part_J_per_m2": 2.43, "work_to_part_before_sides_relax_J_per_m2": 2.75, "work_to_part_by_PET_MAD_J_per_m2": 1.88, "contact_angle_degrees": 33, "metal_surface_energy_J_per_m2": 1.32, "ceramic_surface_energy_mean_of_both_faces_J_per_m2": 3.79, "first_layer_above_highest_ceramic_atom_angstrom": 1.99, "first_layer_to_nearest_ceramic_atom": {"Ga–B": {"least_angstrom": 2.15, "mean_angstrom": 2.2}, "Ga–V": {"least_angstrom": 3.15, "mean_angstrom": 3.81}}, "area_angstrom2": 92.5, "film_principal_strains": [-0.02, -0.0576], "angle_as_laid_between_film_shortest_in_plane_bond_and_face_shortest_repeat_degrees": 12.0, "k_mesh": [4, 2, 1], "structure_relaxed_by_PET_MAD": {"cell_angstrom": [[5.967, 0.0, 0.0], [-2.983, 15.502, 0.0], [0.0, 0.0, 29.68]], "elements": ["B", "B", "B", "B", "B", "B", "B", "B", "B", "B", "B", "B", "B", "B", "B", "B", "B", "B", "B", "B", "B", "B", "B", "B", "V", "V", "V", "V", "V", "V", "V", "V", "V", "V", "V", "V", "B", "B", "B", "B", "B", "B", "B", "B", "B", "B", "B", "B", "B", "B", "B", "B", "B", "B", "B", "B", "B", "B", "B", "B", "V", "V", "V", "V", "V", "V", "V", "V", "V", "V", "V", "V", "B", "B", "B", "B", "B", "B", "B", "B", "B", "B", "B", "B", "B", "B", "B", "B", "B", "B", "B", "B", "B", "B", "B", "B", "V", "V", "V", "V", "V", "V", "V", "V", "V", "V", "V", "V", "Ga", "Ga", "Ga", "Ga", "Ga", "Ga", "Ga", "Ga", "Ga", "Ga", "Ga", "Ga", "Ga", "Ga", "Ga", "Ga", "Ga", "Ga", "Ga", "Ga", "Ga", "Ga", "Ga", "Ga", "Ga", "Ga", "Ga", "Ga", "Ga", "Ga", "Ga", "Ga", "Ga", "Ga", "Ga", "Ga", "Ga", "Ga", "Ga", "Ga", "Ga", "Ga", "Ga", "Ga", "Ga", "Ga", "Ga", "Ga", "Ga", "Ga", "Ga", "Ga", "Ga", "Ga", "Ga", "Ga", "Ga", "Ga", "Ga", "Ga"], "positions_angstrom": [[-1.498, 11.186, 12.964], [4.487, 6.024, 12.874], [-0.001, 8.591, 12.898], [1.493, 11.19, 12.912], [-0.004, 3.456, 12.891], [1.507, 6.022, 12.933], [2.983, 8.592, 12.925], [2.974, 13.774, 12.906], [1.493, 0.876, 12.884], [2.963, 3.446, 12.894], [-0.009, 13.784, 12.913], [4.48, 0.873, 12.883], [-0.011, 12.064, 12.902], [0.01, 6.878, 12.842], [1.492, 9.439, 12.968], [2.973, 12.059, 12.943], [1.484, 4.306, 12.914], [3.002, 6.874, 12.861], [-1.486, 9.454, 12.918], [-1.493, 14.663, 12.916], [2.973, 1.728, 12.9], [4.471, 4.306, 12.883], [1.487, 14.645, 12.924], [0.005, 1.724, 12.886], [-1.481, 12.921, 11.372], [4.48, 7.759, 11.283], [-0.01, 10.335, 11.388], [1.502, 12.916, 11.368], [0.009, 5.173, 11.345], [1.498, 7.75, 11.352], [2.972, 10.327, 11.393], [2.97, 15.498, 11.364], [1.499, 2.578, 11.336], [2.974, 5.174, 11.36], [-0.012, 15.493, 11.36], [4.473, 2.592, 11.359], [-1.494, 11.196, 9.882], [4.475, 6.026, 9.852], [0.004, 8.618, 9.858], [1.49, 11.194, 9.88], [-0.001, 3.445, 9.861], [1.493, 6.029, 9.86], [2.98, 8.617, 9.86], [2.983, 13.776, 9.871], [1.49, 0.86, 9.864], [2.983, 3.447, 9.861], [-0.001, 13.778, 9.874], [4.473, 0.86, 9.866], [-0.0, 12.055, 9.878], [0.003, 6.891, 9.852], [1.492, 9.477, 9.877], [2.983, 12.054, 9.881], [1.492, 4.305, 9.861], [2.981, 6.889, 9.852], [-1.492, 9.48, 9.863], [-1.493, 14.64, 9.871], [2.982, 1.721, 9.865], [4.475, 4.306, 9.862], [1.49, 14.64, 9.871], [-0.002, 1.722, 9.863], [-1.492, 12.919, 8.37], [-1.492, 7.751, 8.37], [-0.0, 10.335, 8.37], [1.492, 12.919, 8.37], [-0.0, 5.167, 8.37], [1.492, 7.751, 8.37], [2.983, 10.335, 8.37], [0.0, 0.0, 8.37], [1.492, 2.584, 8.37], [2.983, 5.167, 8.37], [2.983, -0.0, 8.37], [4.475, 2.584, 8.37], [-1.493, 11.197, 6.822], [4.474, 6.029, 6.822], [-0.002, 8.613, 6.822], [1.49, 11.197, 6.822], [-0.002, 3.446, 6.822], [1.49, 6.029, 6.822], [2.982, 8.613, 6.822], [2.982, 13.78, 6.822], [1.49, 0.862, 6.822], [2.982, 3.446, 6.822], [-0.002, 13.78, 6.822], [4.474, 0.862, 6.822], [-0.001, 12.058, 6.821], [-0.001, 6.891, 6.821], [1.49, 9.474, 6.821], [2.982, 12.058, 6.821], [1.49, 4.307, 6.821], [2.982, 6.891, 6.821], [-1.493, 9.474, 6.821], [-1.493, 14.642, 6.821], [2.982, 1.723, 6.821], [4.474, 4.307, 6.821], [1.49, 14.642, 6.821], [-0.001, 1.723, 6.821], [-1.494, 12.919, 5.5], [4.473, 7.752, 5.5], [-0.002, 10.336, 5.5], [1.49, 12.919, 5.5], [-0.002, 5.168, 5.5], [1.49, 7.752, 5.5], [2.981, 10.336, 5.5], [5.965, 0.001, 5.5], [1.49, 2.584, 5.5], [2.981, 5.168, 5.5], [2.981, 0.001, 5.5], [4.473, 2.584, 5.5], [2.776, 2.465, 14.96], [2.28, 14.593, 14.958], [1.868, 8.773, 15.061], [4.97, 4.365, 14.954], [-0.856, 11.614, 14.996], [1.356, 5.581, 15.034], [5.304, 1.725, 14.943], [1.807, 11.41, 15.013], [4.544, 7.684, 14.401], [-0.974, 14.383, 14.985], [0.974, 0.7, 16.607], [0.751, 13.221, 16.594], [0.13, 7.274, 16.508], [3.187, 4.496, 16.638], [3.494, 10.175, 16.553], [0.768, 3.392, 16.551], [0.565, 15.96, 16.54], [0.061, 9.839, 16.638], [3.203, 7.071, 16.52], [3.422, 12.877, 16.569], [0.695, 4.154, 18.974], [3.678, 1.053, 18.974], [0.695, 10.355, 18.974], [3.678, 7.254, 18.974], [3.678, 13.455, 18.974], [3.171, 3.627, 18.974], [3.171, 16.028, 18.974], [3.171, 9.828, 18.974], [0.188, 6.727, 18.974], [0.188, 12.928, 18.974], [5.17, 2.604, 20.398], [-0.797, 15.005, 20.398], [-0.797, 8.804, 20.398], [2.187, 5.704, 20.398], [2.187, 11.905, 20.398], [1.68, 2.076, 20.398], [1.68, 14.478, 20.398], [1.68, 8.277, 20.398], [4.663, 5.177, 20.398], [-1.304, 11.378, 20.398], [2.187, 2.604, 22.756], [2.187, 15.005, 22.756], [2.187, 8.804, 22.756], [5.17, 5.704, 22.756], [-0.797, 11.905, 22.756], [1.68, 5.177, 22.756], [4.663, 2.076, 22.756], [1.68, 11.378, 22.756], [4.663, 8.277, 22.756], [-1.304, 14.478, 22.756], [0.695, 1.053, 24.18], [0.695, 13.455, 24.18], [0.695, 7.254, 24.18], [3.678, 4.154, 24.18], [3.678, 10.355, 24.18], [0.188, 3.626, 24.18], [0.188, 16.028, 24.18], [0.188, 9.828, 24.18], [3.171, 6.727, 24.18], [3.171, 12.928, 24.18]]}, "structure_relaxed_by_DFT": {"cell_angstrom": [[5.967, 0.0, 0.0], [-2.983, 15.502, 0.0], [0.0, 0.0, 29.68]], "elements": ["B", "B", "B", "B", "B", "B", "B", "B", "B", "B", "B", "B", "B", "B", "B", "B", "B", "B", "B", "B", "B", "B", "B", "B", "V", "V", "V", "V", "V", "V", "V", "V", "V", "V", "V", "V", "B", "B", "B", "B", "B", "B", "B", "B", "B", "B", "B", "B", "B", "B", "B", "B", "B", "B", "B", "B", "B", "B", "B", "B", "V", "V", "V", "V", "V", "V", "V", "V", "V", "V", "V", "V", "B", "B", "B", "B", "B", "B", "B", "B", "B", "B", "B", "B", "B", "B", "B", "B", "B", "B", "B", "B", "B", "B", "B", "B", "V", "V", "V", "V", "V", "V", "V", "V", "V", "V", "V", "V", "Ga", "Ga", "Ga", "Ga", "Ga", "Ga", "Ga", "Ga", "Ga", "Ga", "Ga", "Ga", "Ga", "Ga", "Ga", "Ga", "Ga", "Ga", "Ga", "Ga", "Ga", "Ga", "Ga", "Ga", "Ga", "Ga", "Ga", "Ga", "Ga", "Ga", "Ga", "Ga", "Ga", "Ga", "Ga", "Ga", "Ga", "Ga", "Ga", "Ga", "Ga", "Ga", "Ga", "Ga", "Ga", "Ga", "Ga", "Ga", "Ga", "Ga", "Ga", "Ga", "Ga", "Ga", "Ga", "Ga", "Ga", "Ga", "Ga", "Ga"], "positions_angstrom": [[-1.494, 11.191, 12.952], [4.484, 6.027, 12.862], [-0.004, 8.59, 12.876], [1.498, 11.196, 12.909], [0.002, 3.448, 12.859], [1.499, 6.017, 12.94], [2.992, 8.59, 12.901], [2.982, 13.774, 12.888], [1.492, 0.868, 12.843], [2.967, 3.437, 12.881], [-0.002, 13.78, 12.901], [4.477, 0.867, 12.856], [0.001, 12.064, 12.897], [-0.003, 6.882, 12.82], [1.493, 9.44, 12.968], [2.983, 12.062, 12.919], [1.486, 4.297, 12.882], [3.001, 6.88, 12.842], [-1.489, 9.451, 12.89], [-1.488, 14.656, 12.899], [2.972, 1.722, 12.896], [4.48, 4.309, 12.868], [1.493, 14.642, 12.911], [0.002, 1.721, 12.864], [-1.48, 12.915, 11.383], [4.479, 7.759, 11.279], [-0.008, 10.334, 11.415], [1.505, 12.911, 11.379], [0.013, 5.169, 11.352], [1.496, 7.745, 11.368], [2.979, 10.325, 11.417], [2.975, 15.5, 11.375], [1.496, 2.577, 11.345], [2.974, 5.169, 11.384], [-0.007, 15.493, 11.375], [4.47, 2.586, 11.367], [-1.49, 11.194, 9.878], [4.476, 6.025, 9.852], [0.005, 8.616, 9.858], [1.492, 11.192, 9.878], [-0.001, 3.444, 9.857], [1.494, 6.028, 9.856], [2.981, 8.616, 9.859], [2.985, 13.774, 9.869], [1.492, 0.858, 9.859], [2.982, 3.445, 9.858], [0.0, 13.775, 9.87], [4.475, 0.858, 9.86], [0.001, 12.054, 9.876], [0.003, 6.89, 9.848], [1.494, 9.476, 9.875], [2.984, 12.053, 9.878], [1.493, 4.305, 9.857], [2.982, 6.889, 9.851], [-1.49, 9.479, 9.862], [-1.49, 14.638, 9.868], [2.983, 1.72, 9.862], [4.474, 4.304, 9.861], [1.492, 14.639, 9.868], [-0.002, 1.72, 9.861], [-1.492, 12.919, 8.37], [-1.492, 7.751, 8.37], [0.0, 10.335, 8.37], [1.492, 12.919, 8.37], [0.0, 5.167, 8.37], [1.492, 7.751, 8.37], [2.983, 10.335, 8.37], [0.0, 0.0, 8.37], [1.492, 2.584, 8.37], [2.983, 5.167, 8.37], [2.983, 0.0, 8.37], [4.475, 2.584, 8.37], [-1.493, 11.197, 6.822], [4.474, 6.029, 6.822], [-0.002, 8.613, 6.822], [1.49, 11.197, 6.822], [-0.002, 3.446, 6.822], [1.49, 6.029, 6.822], [2.982, 8.613, 6.822], [2.982, 13.78, 6.822], [1.49, 0.862, 6.822], [2.982, 3.446, 6.822], [-0.002, 13.78, 6.822], [4.474, 0.862, 6.822], [-0.001, 12.058, 6.821], [-0.001, 6.891, 6.821], [1.49, 9.474, 6.821], [2.982, 12.058, 6.821], [1.49, 4.307, 6.821], [2.982, 6.891, 6.821], [-1.493, 9.474, 6.821], [-1.493, 14.642, 6.821], [2.982, 1.723, 6.821], [4.474, 4.307, 6.821], [1.49, 14.642, 6.821], [-0.001, 1.723, 6.821], [-1.494, 12.919, 5.5], [4.473, 7.752, 5.5], [-0.002, 10.336, 5.5], [1.49, 12.919, 5.5], [-0.002, 5.168, 5.5], [1.49, 7.752, 5.5], [2.981, 10.336, 5.5], [5.965, 0.001, 5.5], [1.49, 2.584, 5.5], [2.981, 5.168, 5.5], [2.981, 0.001, 5.5], [4.473, 2.584, 5.5], [2.841, 2.488, 14.997], [2.217, 14.562, 14.994], [1.819, 8.786, 15.08], [4.946, 4.312, 14.968], [-0.935, 11.616, 15.015], [1.315, 5.635, 15.075], [5.372, 1.71, 14.952], [1.734, 11.444, 15.05], [4.549, 7.703, 14.43], [-1.041, 14.439, 15.01], [0.994, 0.746, 16.674], [0.685, 13.259, 16.633], [0.096, 7.289, 16.57], [3.17, 4.546, 16.669], [3.45, 10.168, 16.585], [0.806, 3.424, 16.568], [0.582, 15.997, 16.568], [0.04, 9.871, 16.67], [3.198, 7.118, 16.565], [3.382, 12.881, 16.642], [0.698, 4.158, 19.018], [3.682, 1.057, 19.018], [0.698, 10.359, 19.018], [3.682, 7.258, 19.018], [3.682, 13.459, 19.018], [3.174, 3.631, 19.018], [3.174, 16.032, 19.018], [3.174, 9.832, 19.018], [0.191, 6.731, 19.018], [0.191, 12.932, 19.018], [5.173, 2.608, 20.443], [-0.793, 15.009, 20.443], [-0.793, 8.808, 20.443], [2.19, 5.708, 20.443], [2.19, 11.909, 20.443], [1.683, 2.08, 20.443], [1.683, 14.482, 20.443], [1.683, 8.281, 20.443], [4.666, 5.181, 20.443], [-1.301, 11.382, 20.443], [2.19, 2.608, 22.8], [2.19, 15.01, 22.8], [2.19, 8.808, 22.8], [5.173, 5.708, 22.8], [-0.793, 11.909, 22.8], [1.683, 5.181, 22.8], [4.666, 2.08, 22.8], [1.683, 11.382, 22.8], [4.666, 8.281, 22.8], [-1.301, 14.482, 22.8], [0.698, 1.057, 24.224], [0.698, 13.459, 24.224], [0.698, 7.258, 24.224], [3.682, 4.158, 24.224], [3.682, 10.359, 24.224], [0.191, 3.631, 24.224], [0.191, 16.032, 24.224], [0.191, 9.832, 24.224], [3.174, 6.731, 24.224], [3.174, 12.932, 24.224]]}, "notes_on_the_results": {"warnings": ["The first layer's atoms have moved sideways against one another by 0.6 Å in rms, so that layer has turned or rearranged under the rest of the film, and the results are for that structure. In PET-MAD this placing takes 1.88 J/m² to part, against a median of 1.83 for all 16.", "Ga(010) is a costly face of α-Ga (1.32 J/m², against 0.75 for (100) by the same method), so it overstates how strongly gallium can hold."]}, "run_times": ["search of a film's placings with PET-MAD (168 atoms): 91 s on 16 vCPUs (AMD EPYC).", "r²SCAN+rVV10 relaxation of a slab, 6 runs (60 to 168 atoms): 55 to 1,279 s each on 16 vCPUs (AMD EPYC, Intel Xeon)."]}